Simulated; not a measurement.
{"formula": "VO(SO4)", "space_group": "P4/n", "property": "electronic permittivity and Born charges", "method": {"name": "HSE06 perturbation theory, with the ions held, on the structure from r²SCAN+U+rVV10 (U = 1 eV on V), in its magnetic order", "program": "dft", "known_error": "In our tests of HSE06 on 15 magnetic insulators, beside four in which it gave no value or didn't finish, the electronic permittivity was typically 6% from the measured one, and no crystal's mean error was much over 10%, except in two compounds of Eu, whose values were 20 and 51% too high."}, "notes": ["The indices and the reflectance, at normal incidence, hold well below the gap and above the vibrations, and the polarisability is by Clausius and Mossotti's relation. A single permittivity is a mean over directions, and the single index and the reflectance follow from the mean electronic permittivity. The principal indices are listed lowest first, and the birefringence is their spread.", "Tensors have x along a and y in the plane of a and b, and a Born tensor is that of the atom at its site's listed position, with a row for each direction of the field. An element's sites are numbered in the structure's order.", "The structure's stability wasn't tested in HSE06.", "The remaining notes are on the crystal's structure and ground state.", "A real form can lie above another if it is made at high pressure or temperature. DFT can also misrank two forms, as r²SCAN puts rutile above anatase, and hcp Co above bcc.", "r²SCAN+U+rVV10 can choose the wrong magnetic order, or give one to a crystal that really has none.", "A U can give moments to a compound with one d electron that really has none, as it does the metal SrVO₃, and VO₂, whose ions really pair."], "caution": "The crystal's structure or ground state is in some doubt; see the notes after the results.", "values": {"electronic_permittivity": 3.25, "refractive_index": 1.8, "principal_refractive_indices": [1.769, 1.818, 1.818], "birefringence": 0.049, "reflectance_below_the_gap": 0.082, "electronic_polarisability_Å3_per_formula_unit": 7.86, "electronic_permittivity_tensor": [[3.31, 0, 0], [0, 3.31, 0], [0, 0, 3.13]], "born_charges_e": [{"site": "V", "mean": 4.07, "tensor": [[4.11, -0.25, 0], [0.25, 4.11, 0], [0, 0, 3.97]]}, {"site": "S", "mean": 4.13, "tensor": [[4.86, 0.59, 0], [-0.59, 4.86, 0], [0, 0, 2.66]]}, {"site": "O1", "mean": -1.45, "tensor": [[-0.74, 0.01, 0], [-0.01, -0.74, 0], [0, 0, -2.87]]}, {"site": "O2", "mean": -1.69, "tensor": [[-3.13, -0.17, -0.61], [0.01, -0.99, -0.06], [-0.27, -0.09, -0.94]]}]}, "measured": ["Measured on VOSO4 (phase not stated): refractive index 1.845 (at 589 nm, greatest principal value)."], "structure": {"origin_choice": 2, "cell": {"a": 6.233, "c": 3.955}, "sites": [["V", "2c", 0.25, 0.25, 0.1258], ["S", "2a", 0.25, 0.75, 0], ["O", "2c", 0.25, 0.25, 0.7216], ["O", "8g", 0.0626, 0.7042, 0.7832]], "relaxed_in": "r²SCAN+U+rVV10 (U = 1 eV on V)", "starting_structure": "a measured one from the Crystallography Open Database"}, "ground_state": {"method": "r²SCAN+U+rVV10", "program": "dft", "energy_above_hull_meV_per_atom": 11, "magnetic_order": "ferromagnetic", "kind_of_order_is_decided_in_this_method": false}, "notes_on_the_results": {"notes": ["The remaining notes are on the crystal's structure and ground state.", "The crystal lies 11 meV per atom above another structure of this formula, a measured one (COD 1557985) in space group Pnma.", "The magnetic order is undecided, since the lowest states are too close to rank with confidence.", "The gap depends on the order: in r²SCAN+U+rVV10 and on the same k-points, another state, with opposed spins and no net moment, has a gap that is 0.32 eV wider."]}, "run_times": {"this_property": ["HSE06 single point (14 atoms, 24 k-points, spin-polarised): 38 s on 16 vCPUs (AMD EPYC).", "HSE06 DFPT permittivity and Born charges with their ground state (14 atoms, 24 k-points, spin-polarised): 5.0 min on 16 vCPUs (AMD EPYC).", "Together these used 89 vCPU-minutes."]}}